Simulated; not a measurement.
{"formula": "LaMn2C2", "space_group": "Fddd", "property": "electric field gradients and quadrupole couplings", "method": {"name": "r²SCAN", "program": "dft", "known_error": "In our tests on 74 crystals, none a known magnet or with a U, 83 quadrupole couplings lay typically 10% from the measured ones, but small ones can be far off, and in four salts with nearly degenerate d orbitals Fe's Mössbauer splittings were mostly 1.6 to 3 times too large."}, "notes": ["The gradients are for atoms at rest. Vzz is the tensor's principal value of largest size. A coupling is the size of eQVzz/h, for the isotope's tabulated quadrupole moment Q (Stone, IAEA, INDC(NDS)-0833, 2021).", "The gradients are those of the magnetic state, whose order, uneven filling of the orbitals or slight distortion can give a site a gradient or an asymmetry that the structure's symmetry forbids. Where it makes a site's atoms differ, the largest is given. An NQR line leaves out the hyperfine field of that order, which would split it.", "The remaining notes are on the crystal's structure and ground state.", "r²SCAN can give a metal moments that are too large, or that the real one lacks, and can choose the wrong order."], "caution": "Some of these results are doubtful; see the notes after them.", "structure": {"origin_choice": 2, "cell": {"a": 6.286, "b": 8.865, "c": 9.366}, "sites": [["La", "8a", 0.125, 0.125, 0.125], ["Mn", "16g", 0.125, 0.125, 0.4916], ["C", "16f", 0.125, 0.4414, 0.125]], "relaxed_in": "r²SCAN", "starting_structure": "a calculated one from the Alexandria database"}, "values": {"sites": {"La": {"Vzz_1e21_V_per_m2": 4.61, "asymmetry": 0.04, "isotope": "139La", "quadrupole_coupling_size_MHz": 22.9, "highest_NQR_line_MHz": 4.92}, "Mn": {"Vzz_1e21_V_per_m2": 4.32, "asymmetry": 0.06, "Vzz_axis": "at 61° to its shortest bond (to C)", "isotope": "55Mn", "quadrupole_coupling_size_MHz": 34.5, "highest_NQR_line_MHz": 10.3}, "C": {"Vzz_1e21_V_per_m2": 1.37, "asymmetry": 0.5}}}, "ground_state": {"method": "r²SCAN", "program": "dft", "energy_above_hull_meV_per_atom": 93, "magnetic_order": "antiferromagnetic"}, "notes_on_the_results": {"notes": ["Among the atoms of Mn, Vzz lies along 2 different directions.", "By Löwdin's projections, Mn's d orbitals hold 5.67 electrons, and dxy + dx²−y² − (dxz + dyz)/2 − dz² is −0.07, with z along the axis of Vzz. These counts move charge from anions to cations, so they compare only between sites with like neighbours, and to about 0.03 electron. A positive imbalance makes Vzz more positive, but uneven p orbitals, which aren't counted, often outweigh it.", "At La and C, a coarser mesh of k-points may change the gradient by up to a quarter, or by 0.04 × 10²¹ V/m² where it is small.", "The remaining notes are on the crystal's structure and ground state.", "Another structure of this formula, one from OQMD in space group I4/mmm, lies 30 meV per atom below the crystal."]}, "run_times": {"this_property": ["r²SCAN single point with electric field gradients, 2 runs (10 atoms, spin-polarised): 86 s (1,372 k-points) and 2.3 min (15×15×15 k-mesh) on 16 vCPUs (AMD EPYC).", "r²SCAN single point (10 atoms, 9×9×9 k-mesh, spin-polarised): 52 s on 16 vCPUs (AMD EPYC).", "Together these used 74 vCPU-minutes."]}}